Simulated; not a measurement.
{"material": "Ti on GaSb(110)", "family": "semiconductors under one contact", "design": {"semiconductor": "GaSb", "face": "(110)", "contact": "Ti"}, "name": "Ti on GaSb(110)", "semiconductor": "GaSb", "semiconductor_face": "(110)", "contact": "Ti", "contact_structure": "hcp", "contact_space_group": "P6_3/mmc", "spin": "none, so any magnetic order is left out", "terminating_element": null, "segregated_element": null, "method": "Periodic cells of alternating semiconductor and contact, each with two interfaces and its own orientation of the contact, which takes the strain. The learned potential PET-MAD chose each cell's endings and arrangement. Our DFT code then relaxed all but the semiconductor's middle in r²SCAN (PAW, 480 eV). A barrier joins r²SCAN's Fermi level to the bulk's HSE06 band edges through the electrostatic potential in that middle, with spin–orbit coupling in the valence edge. It and the interface energy are means of the cell's two interfaces. The interface energy is against the bulk semiconductor and the strained contact, whose strain energy is the learned potential's, at the chemical potentials given, which are in the middle of any range that is left free, and against the pure element for any added atoms. That with no reservoir has each cell at the potentials that favour it least, of those that the two crystals allow. A relaxation has settled once its forces are under 0.12 eV/Å and the next step promises under 0.03 eV, or once they are under 0.35 eV/Å and two steps have gained under 0.03 eV.", "check_against_measurements": {"summary": "The calculated electron barriers were compared with 84 published values, for cleanly laid metals and a few silicides on 16 semiconductors, and their difference between two semiconductors under one contact was 0.42 eV off (root mean square), or 0.38 eV without two partly finished cases. Diamond, SiC, GaN and ZnO were then set aside, as their barriers had been 0.6 to 1.2 eV off in separate checks of changing the contact, and on the other eleven it was 0.30 eV off, against 0.58 eV for predicting none, with barriers that were 0.16 eV too low on average, and nearly 0.4 eV on ZnS, ZnTe and CdTe. The difference between two contacts on one III–V crystal was worse than predicting none, and so was that between two nitrides or other such compounds on Si or Ge. On Ge, counting a later comparison, six of the seven contacts that were calculated under 0.35 eV measure 0.49 to 0.60. The ordered alloys, InAs, GaSb, AlSb, AlP, BP, BAs, BeTe, CdSe, the polar faces of CdS, compound contacts on any of these but Si and Ge, hole barriers, interface energies and the effect of changing the face are unchecked.", "properties": {"electron barrier": {"bar": "missed, with an error in a change of 0.42 eV, against a bar of 0.40 and 1.50 for predicting no change, once two partly finished cases are counted", "least_change_taken_as_resolved": "0.45 eV"}}, "failed": {"a barrier's change between two contacts on one III–V crystal": "an error in a change of 0.22 eV, against a bar of 0.40 and 0.17 for predicting no change", "a barrier's change between two nitrides or other such compounds on Si or Ge": "an error in a change of 0.36 eV, against a bar of 0.40 and 0.26 for predicting no change"}}, "notes": ["every interface is clean and at 0 K; the search lets the outer 3 to 4 Å of each crystal mix, which for a reactive metal can take up most or all of the contact, as that may be only 11 Å thick", "the search is short and can miss the lowest arrangement, and the barriers have no image lowering or band bending", "the k-mesh is shifted to leave out the zone's centre, so states at a band's very edge aren't sampled; a negative barrier means that the Fermi level lies in the band, and its size is rough", "VASP supplied the band edges' small steps from the k-mesh to the true extrema, and the spin–orbit shift"], "caution": "Some of these results are doubtful; see the notes after them.", "electron_barrier_eV": 0.25, "hole_barrier_eV": 0.29, "hse06_band_gap_eV": 0.54, "interface_energy_J_per_m2": -0.28, "interface_energy_with_no_reservoir_J_per_m2": -0.24, "values_are": "means over the cells", "cells_without_a_result": 0, "barrier_standard_error_eV": 0.09, "barrier_standard_error_is": "from these cells' scatter", "chemical_potentials_against_the_elements_eV": {"Ga": -0.23, "Sb": -0.23, "Ti": 0.0}, "cells": [{"contact_face": "(0001)", "contact_strains_percent": [1.8, -4.5], "area_angstrom2": 79.8, "formula": "Ga36Sb38Ti67", "electron_barrier_eV": 0.12, "hole_barrier_eV": 0.42, "interface_energy_J_per_m2": -0.2, "rough_electron_barriers_at_the_semiconductors_upper_and_lower_faces_from_the_field_in_its_middle_eV": [0.25, 0.0], "k_mesh": [4, 4, 1], "largest_force_eV_per_angstrom": 0.124, "relaxation_settled": true, "thickest_mixed_layer_angstrom": 2.9, "contact_atoms": 67, "contact_atoms_over_3.6_angstrom_from_the_semiconductors": 27, "structure_from_the_learned_potential": {"lattice_angstrom": [[4.336, 6.132, 0.0], [-8.672, 6.132, 0.0], [4.219, -0.093, 40.013]], "species": ["Ti", "Ti", "Ti", "Ti", "Ti", "Ti", "Ti", "Ti", "Ti", "Ti", "Ti", "Ti", "Ga", "Ti", "Ti", "Ga", "Ga", "Ti", "Ti", "Sb", "Ti", "Ti", "Ti", "Sb", "Ti", "Ti", "Ti", "Sb", "Sb", "Sb", "Sb", "Ga", "Ga", "Sb", "Ga", "Ga", "Ga", "Sb", "Sb", "Sb", "Ga", "Sb", "Sb", "Sb", "Ga", "Ga", "Ga", "Sb", "Sb", "Sb", "Ga", "Ga", "Ga", "Sb", "Sb", "Sb", "Ga", "Ga", "Ga", "Sb", "Sb", "Sb", "Ga", "Ga", "Ga", "Sb", "Sb", "Sb", "Ga", "Ga", "Ga", "Sb", "Sb", "Sb", "Ga", "Ga", "Ga", "Sb", "Ga", "Ga", "Ga", "Sb", "Sb", "Ga", "Sb", "Ga", "Sb", "Ga", "Sb", "Sb", "Sb", "Ti", "Ti", "Ti", "Sb", "Ti", "Sb", "Ti", "Ti", "Ti", "Ti", "Ga", "Ti", "Ti", "Ti", "Ga", "Ti", "Ga", "Ti", "Ti", "Ti", "Ti", "Ti", "Ti", "Ti", "Ti", "Ti", "Ti", "Ti", "Ti", "Ti", "Ti", "Ti", "Ti", "Ti", "Ti", "Ti", "Ti", "Ti", "Ti", "Ti", "Ti", "Ti", "Ti", "Ti", "Ti", "Ti", "Ti", "Ti", "Ti", "Ti"], "cartesian_positions_angstrom": [[2.048, 3.759, -16.997], [-5.594, 4.881, -16.747], [0.097, 5.824, -16.317], [-2.056, 8.145, -16.457], [-3.877, 10.31, -16.244], [2.991, 6.472, -16.205], [-7.442, 7.304, -16.711], [-0.801, 3.171, -16.191], [-4.837, 7.598, -16.316], [0.742, 8.461, -15.906], [-3.038, 5.397, -16.064], [-6.565, 9.25, -14.627], [-1.226, 9.689, -14.366], [-6.575, 6.11, -14.463], [-1.362, 6.786, -14.14], [-0.026, 4.459, -13.8], [-2.42, 3.722, -13.97], [1.461, 6.594, -13.885], [-3.828, 8.494, -13.899], [-4.736, 11.197, -13.69], [-0.28, 1.821, -13.633], [-4.152, 5.615, -13.035], [0.249, 8.73, -12.216], [-6.262, 7.656, -12.248], [1.845, 4.307, -11.849], [-2.319, 10.586, -11.952], [-1.703, 4.917, -11.723], [-2.394, 7.599, -11.674], [2.531, 7.154, -11.402], [-4.329, 4.859, -10.23], [-4.392, 10.913, -9.975], [-2.283, 3.022, -9.75], [-6.403, 8.994, -9.74], [0.037, 4.541, -9.667], [-2.175, 9.278, -9.598], [-4.312, 6.062, -7.686], [-4.384, 12.227, -7.65], [-6.491, 7.575, -7.572], [2.151, 7.698, -7.56], [-2.142, 7.639, -7.561], [0.043, 6.132, -7.553], [-4.336, 4.599, -5.42], [-4.336, 10.731, -5.42], [0.0, 4.599, -5.42], [-2.168, 9.198, -5.42], [-6.504, 9.198, -5.42], [-2.168, 3.066, -5.42], [-2.168, 7.665, -3.252], [-6.504, 7.665, -3.252], [-2.168, 1.533, -3.252], [-4.336, 6.132, -3.252], [-4.336, 12.264, -3.252], [0.0, 6.132, -3.252], [-4.336, 4.599, -1.084], [-4.336, 10.731, -1.084], [0.0, 4.599, -1.084], [-2.168, 9.198, -1.084], [-6.504, 9.198, -1.084], [-2.168, 3.066, -1.084], [-2.168, 7.665, 1.084], [-6.504, 7.665, 1.084], [-2.168, 1.533, 1.084], [-4.336, 6.132, 1.084], [4.336, 6.132, 1.084], [0.0, 6.132, 1.084], [-4.336, 4.599, 3.252], [-4.336, 10.731, 3.252], [0.0, 4.599, 3.252], [-2.168, 9.198, 3.252], [-6.504, 9.198, 3.252], [-2.168, 3.066, 3.252], [-2.168, 7.665, 5.42], [-6.504, 7.665, 5.42], [-2.168, 1.533, 5.42], [-4.336, 6.132, 5.42], [4.336, 6.132, 5.42], [0.0, 6.132, 5.42], [-4.317, 10.691, 7.562], [-2.142, 9.188, 7.597], [2.132, 3.092, 7.598], [-2.192, 3.092, 7.534], [-0.042, 4.621, 7.591], [-4.331, 4.634, 7.652], [-4.173, 12.177, 9.712], [2.241, 7.473, 9.547], [-0.212, 6.126, 9.786], [-6.363, 7.751, 9.796], [-4.223, 5.946, 9.975], [-2.389, 8.118, 10.055], [-3.255, 3.401, 11.503], [0.203, 4.047, 11.742], [-2.036, 5.804, 11.811], [0.73, 1.17, 12.168], [-4.518, 7.873, 11.973], [-5.039, 10.895, 12.001], [1.368, 6.63, 12.037], [-5.93, 5.258, 12.31], [-1.225, 8.52, 12.538], [-1.388, 3.108, 13.771], [1.917, 3.593, 13.951], [-3.378, 10.001, 14.074], [-2.898, 7.264, 14.037], [-0.425, 5.73, 14.072], [-3.904, 4.64, 14.219], [2.792, 6.203, 14.359], [0.755, 8.007, 14.347], [-5.667, 7.021, 14.415], [0.517, 1.561, 14.728], [-1.305, 8.792, 15.762], [-0.043, 3.911, 16.257], [2.87, 4.43, 16.519], [-4.042, 8.3, 16.378], [-2.946, 3.24, 16.551], [-2.18, 5.914, 16.331], [-3.36, 11.617, 16.294], [-4.994, 5.378, 16.69], [0.747, 6.472, 16.657], [-1.014, 1.268, 16.857], [-6.666, 7.953, 16.876], [-2.402, 1.803, 19.177], [1.492, 5.114, 19.008], [0.512, 2.466, 19.077], [-4.197, 4.056, 19.017], [-0.834, 7.56, 18.392], [-1.405, 4.664, 18.686], [-6.183, 6.413, 19.081], [-2.558, 9.794, 18.366], [-3.467, 6.882, 18.737], [4.112, 5.898, 18.928], [-5.233, 9.178, 18.919], [-0.964, 3.152, 21.26], [2.625, 6.314, 21.429], [1.705, 3.712, 21.562], [-2.924, 5.41, 21.089], [0.515, 8.882, 21.432], [-0.068, 6.042, 21.17], [-4.907, 7.73, 21.324], [-5.616, 4.965, 21.264], [-2.06, 8.228, 20.793], [1.011, 0.924, 21.514], [-4.105, 10.407, 21.161]]}, "structure_relaxed_in_r2scan": {"lattice_angstrom": [[4.336, 6.132, 0.0], [-8.672, 6.132, 0.0], [4.215, -0.102, 39.952]], "species": ["Ti", "Ti", "Ti", "Ti", "Ti", "Ti", "Ti", "Ti", "Ti", "Ti", "Ti", "Ti", "Ga", "Ti", "Ti", "Ga", "Ga", "Ti", "Ti", "Sb", "Ti", "Ti", "Ti", "Sb", "Ti", "Ti", "Ti", "Sb", "Sb", "Sb", "Sb", "Ga", "Ga", "Sb", "Ga", "Ga", "Ga", "Sb", "Sb", "Sb", "Ga", "Sb", "Sb", "Sb", "Ga", "Ga", "Ga", "Sb", "Sb", "Sb", "Ga", "Ga", "Ga", "Sb", "Sb", "Sb", "Ga", "Ga", "Ga", "Sb", "Sb", "Sb", "Ga", "Ga", "Ga", "Sb", "Sb", "Sb", "Ga", "Ga", "Ga", "Sb", "Sb", "Sb", "Ga", "Ga", "Ga", "Sb", "Ga", "Ga", "Ga", "Sb", "Sb", "Ga", "Sb", "Ga", "Sb", "Ga", "Sb", "Sb", "Sb", "Ti", "Ti", "Ti", "Sb", "Ti", "Sb", "Ti", "Ti", "Ti", "Ti", "Ga", "Ti", "Ti", "Ti", "Ga", "Ti", "Ga", "Ti", "Ti", "Ti", "Ti", "Ti", "Ti", "Ti", "Ti", "Ti", "Ti", "Ti", "Ti", "Ti", "Ti", "Ti", "Ti", "Ti", "Ti", "Ti", "Ti", "Ti", "Ti", "Ti", "Ti", "Ti", "Ti", "Ti", "Ti", "Ti", "Ti", "Ti", "Ti", "Ti"], "cartesian_positions_angstrom": [[2.04, 3.698, -16.981], [-5.696, 4.882, -16.767], [0.107, 5.787, -16.315], [-2.029, 8.068, -16.449], [-3.9, 10.282, -16.223], [2.967, 6.454, -16.156], [-7.439, 7.276, -16.656], [-0.804, 3.13, -16.174], [-4.826, 7.607, -16.343], [0.778, 8.396, -15.911], [-3.083, 5.35, -16.078], [-6.556, 9.296, -14.607], [-1.235, 9.672, -14.413], [-6.532, 6.107, -14.442], [-1.355, 6.783, -14.132], [-0.037, 4.458, -13.785], [-2.437, 3.686, -13.977], [1.452, 6.607, -13.839], [-3.841, 8.464, -13.886], [-4.719, 11.211, -13.678], [-0.257, 1.816, -13.671], [-4.204, 5.571, -12.961], [0.183, 8.74, -12.236], [-6.295, 7.678, -12.232], [1.847, 4.383, -11.833], [-2.324, 10.517, -11.932], [-1.764, 4.856, -11.731], [-2.411, 7.557, -11.661], [2.545, 7.25, -11.406], [-4.372, 4.838, -10.196], [-4.396, 10.958, -9.982], [-2.303, 3.052, -9.676], [-6.414, 9.047, -9.72], [0.031, 4.563, -9.678], [-2.201, 9.258, -9.585], [-4.318, 6.045, -7.703], [-4.358, 12.229, -7.644], [-6.479, 7.59, -7.567], [2.156, 7.676, -7.543], [-2.156, 7.63, -7.549], [0.026, 6.121, -7.559], [-4.336, 4.599, -5.42], [-4.336, 10.731, -5.42], [0.0, 4.599, -5.42], [-2.168, 9.198, -5.42], [-6.504, 9.198, -5.42], [-2.168, 3.066, -5.42], [-2.168, 7.665, -3.252], [-6.504, 7.665, -3.252], [-2.168, 1.533, -3.252], [-4.336, 6.132, -3.252], [-4.336, 12.264, -3.252], [0.0, 6.132, -3.252], [-4.336, 4.599, -1.084], [-4.336, 10.731, -1.084], [0.0, 4.599, -1.084], [-2.168, 9.198, -1.084], [-6.504, 9.198, -1.084], [-2.168, 3.066, -1.084], [-2.168, 7.665, 1.084], [-6.504, 7.665, 1.084], [-2.168, 1.533, 1.084], [-4.336, 6.132, 1.084], [4.336, 6.132, 1.084], [0.0, 6.132, 1.084], [-4.336, 4.599, 3.252], [-4.336, 10.731, 3.252], [0.0, 4.599, 3.252], [-2.168, 9.198, 3.252], [-6.504, 9.198, 3.252], [-2.168, 3.066, 3.252], [-2.168, 7.665, 5.42], [-6.504, 7.665, 5.42], [-2.168, 1.533, 5.42], [-4.336, 6.132, 5.42], [4.336, 6.132, 5.42], [0.0, 6.132, 5.42], [-4.29, 10.667, 7.529], [-2.123, 9.169, 7.594], [2.136, 3.104, 7.589], [-2.2, 3.06, 7.582], [-0.054, 4.612, 7.567], [-4.333, 4.634, 7.652], [-4.1, 12.143, 9.681], [2.284, 7.387, 9.535], [-0.237, 6.109, 9.753], [-6.355, 7.805, 9.802], [-4.208, 5.918, 9.992], [-2.391, 8.131, 10.046], [-3.253, 3.389, 11.606], [0.211, 4.026, 11.705], [-2.019, 5.83, 11.796], [0.693, 1.193, 12.161], [-4.522, 7.898, 11.958], [-5.013, 10.892, 12.024], [1.313, 6.665, 12.0], [-5.988, 5.289, 12.241], [-1.332, 8.613, 12.55], [-1.421, 3.213, 13.794], [1.868, 3.682, 13.948], [-3.287, 10.08, 14.131], [-2.938, 7.247, 14.04], [-0.409, 5.736, 14.042], [-3.981, 4.65, 14.177], [2.804, 6.283, 14.322], [0.726, 8.044, 14.288], [-5.707, 7.048, 14.384], [0.501, 1.635, 14.732], [-1.301, 8.731, 15.799], [-0.075, 3.93, 16.304], [2.831, 4.461, 16.504], [-4.051, 8.343, 16.337], [-2.956, 3.275, 16.491], [-2.177, 5.922, 16.323], [-3.391, 11.697, 16.355], [-5.015, 5.438, 16.616], [0.745, 6.493, 16.557], [-1.095, 1.256, 16.845], [-6.593, 7.929, 16.84], [-2.408, 1.779, 19.199], [1.366, 5.098, 18.92], [0.434, 2.442, 18.933], [-4.286, 4.021, 18.955], [-0.847, 7.444, 18.383], [-1.541, 4.562, 18.677], [-6.194, 6.342, 19.103], [-2.629, 9.708, 18.356], [-3.54, 6.895, 18.63], [4.06, 5.835, 18.894], [-5.351, 9.168, 18.951], [-0.843, 3.093, 21.281], [2.679, 6.234, 21.365], [1.798, 3.649, 21.454], [-2.944, 5.467, 20.976], [0.62, 8.913, 21.41], [0.026, 6.018, 21.269], [-4.799, 7.692, 21.263], [-5.531, 4.918, 21.298], [-1.951, 8.103, 20.77], [1.022, 0.92, 21.42], [-3.998, 10.379, 21.06]]}}, {"contact_face": "(10-10)", "contact_strains_percent": [4.5, -6.6], "area_angstrom2": 53.2, "formula": "Ga25Sb26Ti46", "electron_barrier_eV": 0.36, "hole_barrier_eV": 0.18, "interface_energy_J_per_m2": -0.45, "rough_electron_barriers_at_the_semiconductors_upper_and_lower_faces_from_the_field_in_its_middle_eV": [0.26, 0.46], "k_mesh": [4, 4, 1], "largest_force_eV_per_angstrom": 0.07, "relaxation_settled": true, "thickest_mixed_layer_angstrom": 4.7, "contact_atoms": 46, "contact_atoms_over_3.6_angstrom_from_the_semiconductors": 17, "structure_from_the_learned_potential": {"lattice_angstrom": [[4.336, 6.132, 0.0], [-4.336, 6.132, 0.0], [3.75, -0.899, 41.524]], "species": ["Ti", "Ti", "Ti", "Ti", "Ga", "Ti", "Ti", "Ti", "Ti", "Ga", "Ti", "Ti", "Ti", "Ti", "Ga", "Ti", "Sb", "Ti", "Sb", "Sb", "Sb", "Ga", "Sb", "Ga", "Ga", "Sb", "Sb", "Ga", "Sb", "Sb", "Ga", "Ga", "Sb", "Sb", "Ga", "Ga", "Sb", "Sb", "Ga", "Ga", "Sb", "Sb", "Ga", "Ga", "Sb", "Sb", "Ga", "Ga", "Sb", "Sb", "Ga", "Ga", "Ga", "Ga", "Sb", "Sb", "Ga", "Sb", "Ga", "Sb", "Ti", "Sb", "Sb", "Ti", "Sb", "Ti", "Ti", "Ga", "Ti", "Ti", "Ti", "Ga", "Ti", "Ti", "Ti", "Ti", "Ti", "Ti", "Ti", "Ti", "Ti", "Ti", "Ti", "Ti", "Ti", "Ti", "Ti", "Ti", "Ti", "Ti", "Ti", "Ti", "Ti", "Ti", "Ti", "Ti", "Ti"], "cartesian_positions_angstrom": [[2.383, 8.1, -17.055], [-2.206, 5.606, -17.127], [-1.862, 8.401, -16.927], [2.655, 5.382, -16.999], [0.182, 3.874, -16.908], [0.38, 9.597, -16.683], [0.219, 1.333, -16.105], [0.189, 6.462, -15.96], [-1.52, 3.931, -14.895], [0.11, 11.259, -14.784], [1.901, 3.966, -14.586], [2.41, 6.814, -14.474], [-2.081, 6.937, -14.46], [0.301, 8.658, -13.932], [0.05, 2.382, -13.434], [0.166, 5.707, -12.964], [-2.637, 4.825, -12.588], [3.357, 5.076, -12.205], [-1.811, 8.459, -12.132], [2.16, 7.562, -11.81], [-0.044, 4.747, -10.043], [-2.127, 3.094, -9.633], [0.016, 10.776, -9.634], [2.091, 3.244, -9.612], [-0.001, 6.084, -7.693], [-2.157, 7.667, -7.594], [2.17, 7.628, -7.546], [0.014, 0.042, -7.52], [0.0, 10.731, -5.42], [0.0, 4.599, -5.42], [-2.168, 9.198, -5.42], [-2.168, 3.066, -5.42], [-2.168, 7.665, -3.252], [2.168, 7.665, -3.252], [0.0, 0.0, -3.252], [0.0, 6.132, -3.252], [0.0, 10.731, -1.084], [0.0, 4.599, -1.084], [-2.168, 9.198, -1.084], [-2.168, 3.066, -1.084], [-2.168, 7.665, 1.084], [2.168, 7.665, 1.084], [-4.336, 6.132, 1.084], [0.0, 6.132, 1.084], [0.0, 10.731, 3.252], [0.0, 4.599, 3.252], [2.168, 3.066, 3.252], [-2.168, 3.066, 3.252], [-2.168, 7.665, 5.42], [2.168, 7.665, 5.42], [-4.336, 6.132, 5.42], [0.0, 6.132, 5.42], [-2.199, 3.156, 7.53], [-2.124, 9.175, 7.58], [0.042, 4.577, 7.595], [-0.041, 10.783, 7.628], [0.097, 6.209, 9.668], [-2.15, 7.645, 9.737], [4.264, 6.141, 9.869], [2.098, 7.993, 9.857], [2.28, 6.342, 11.941], [-0.052, 10.396, 12.13], [-0.134, 4.824, 12.067], [-0.691, 7.634, 12.217], [0.861, 1.361, 12.659], [1.987, 3.9, 13.552], [-2.235, 5.049, 13.787], [1.699, 8.121, 13.737], [3.606, 6.076, 14.584], [-0.375, 2.945, 14.751], [0.38, 6.0, 14.741], [-1.833, 7.589, 14.755], [-0.055, 9.598, 15.048], [-2.81, 5.794, 16.454], [1.823, 3.366, 16.4], [1.883, 8.654, 16.47], [2.168, 5.931, 17.003], [-0.467, 7.514, 17.134], [-0.454, 4.579, 17.253], [-0.147, 1.698, 17.522], [-0.094, 10.225, 17.757], [-2.34, 7.165, 19.058], [1.762, 4.142, 19.066], [1.769, 7.675, 19.075], [-2.238, 4.251, 19.529], [-0.435, 8.971, 20.232], [3.928, 5.918, 19.801], [-0.06, 2.534, 20.241], [-0.117, 5.941, 20.022], [1.914, 2.781, 22.278], [1.968, 5.525, 21.735], [1.96, 8.642, 21.749], [-2.443, 6.124, 21.583], [0.02, 10.486, 22.452], [-0.358, 0.921, 22.755], [-0.451, 4.352, 22.401], [-0.143, 7.17, 22.618]]}, "structure_relaxed_in_r2scan": {"lattice_angstrom": [[4.336, 6.132, 0.0], [-4.336, 6.132, 0.0], [3.738, -0.901, 41.506]], "species": ["Ti", "Ti", "Ti", "Ti", "Ga", "Ti", "Ti", "Ti", "Ti", "Ga", "Ti", "Ti", "Ti", "Ti", "Ga", "Ti", "Sb", "Ti", "Sb", "Sb", "Sb", "Ga", "Sb", "Ga", "Ga", "Sb", "Sb", "Ga", "Sb", "Sb", "Ga", "Ga", "Sb", "Sb", "Ga", "Ga", "Sb", "Sb", "Ga", "Ga", "Sb", "Sb", "Ga", "Ga", "Sb", "Sb", "Ga", "Ga", "Sb", "Sb", "Ga", "Ga", "Ga", "Ga", "Sb", "Sb", "Ga", "Sb", "Ga", "Sb", "Ti", "Sb", "Sb", "Ti", "Sb", "Ti", "Ti", "Ga", "Ti", "Ti", "Ti", "Ga", "Ti", "Ti", "Ti", "Ti", "Ti", "Ti", "Ti", "Ti", "Ti", "Ti", "Ti", "Ti", "Ti", "Ti", "Ti", "Ti", "Ti", "Ti", "Ti", "Ti", "Ti", "Ti", "Ti", "Ti", "Ti"], "cartesian_positions_angstrom": [[2.52, 8.127, -17.09], [-2.124, 5.534, -17.194], [-1.823, 8.388, -16.995], [2.715, 5.358, -17.052], [0.27, 3.818, -16.935], [0.42, 9.485, -16.67], [0.297, 1.272, -16.179], [0.248, 6.338, -15.817], [-1.45, 3.986, -14.982], [0.206, 11.199, -14.82], [1.935, 4.009, -14.653], [2.499, 6.759, -14.538], [-2.038, 6.888, -14.451], [0.411, 8.602, -13.902], [0.039, 2.329, -13.504], [0.237, 5.663, -12.991], [-2.489, 4.747, -12.585], [3.529, 5.119, -12.271], [-1.836, 8.587, -12.193], [2.151, 7.445, -11.758], [-0.059, 4.733, -10.016], [-2.162, 3.115, -9.633], [-0.018, 10.806, -9.637], [2.088, 3.242, -9.592], [-0.007, 6.067, -7.675], [-2.156, 7.651, -7.578], [2.148, 7.637, -7.543], [-0.006, 0.051, -7.502], [0.0, 10.731, -5.42], [0.0, 4.599, -5.42], [-2.168, 9.198, -5.42], [-2.168, 3.066, -5.42], [-2.168, 7.665, -3.252], [2.168, 7.665, -3.252], [0.0, 0.0, -3.252], [0.0, 6.132, -3.252], [0.0, 10.731, -1.084], [0.0, 4.599, -1.084], [-2.168, 9.198, -1.084], [-2.168, 3.066, -1.084], [-2.168, 7.665, 1.084], [2.168, 7.665, 1.084], [-4.336, 6.132, 1.084], [0.0, 6.132, 1.084], [0.0, 10.731, 3.252], [0.0, 4.599, 3.252], [2.168, 3.066, 3.252], [-2.168, 3.066, 3.252], [-2.168, 7.665, 5.42], [2.168, 7.665, 5.42], [-4.336, 6.132, 5.42], [0.0, 6.132, 5.42], [-2.232, 3.136, 7.558], [-2.07, 9.205, 7.531], [0.045, 4.53, 7.564], [-0.024, 10.846, 7.643], [0.06, 6.172, 9.597], [-2.127, 7.663, 9.661], [4.253, 6.236, 9.902], [1.924, 8.052, 9.953], [2.4, 6.314, 11.935], [0.05, 10.305, 12.051], [-0.057, 4.81, 12.034], [-0.701, 7.604, 12.123], [0.829, 1.335, 12.607], [2.055, 3.884, 13.498], [-2.213, 5.096, 13.742], [1.725, 8.121, 13.672], [3.63, 6.12, 14.613], [-0.37, 3.037, 14.603], [0.433, 5.947, 14.655], [-1.719, 7.603, 14.639], [0.005, 9.648, 15.011], [-2.828, 5.855, 16.406], [1.757, 3.249, 16.334], [1.919, 8.58, 16.427], [2.16, 5.825, 16.937], [-0.466, 7.48, 17.065], [-0.471, 4.591, 17.237], [-0.2, 1.636, 17.554], [-0.073, 10.165, 17.678], [-2.274, 7.087, 19.023], [1.797, 4.001, 18.954], [1.734, 7.54, 19.032], [-2.227, 4.095, 19.437], [-0.334, 8.968, 20.169], [3.958, 5.841, 19.685], [-0.041, 2.439, 20.168], [-0.094, 5.75, 19.988], [1.963, 2.706, 22.119], [2.048, 5.491, 21.663], [2.05, 8.54, 21.726], [-2.436, 5.955, 21.523], [0.046, 10.379, 22.428], [-0.243, 0.851, 22.77], [-0.372, 4.281, 22.387], [-0.125, 7.063, 22.496]]}}, {"contact_face": "(10-10)", "contact_strains_percent": [4.5, -6.6], "area_angstrom2": 79.8, "formula": "Ga37Sb38Ti73", "electron_barrier_eV": 0.08, "hole_barrier_eV": 0.46, "interface_energy_J_per_m2": -0.47, "k_mesh": [4, 4, 1], "largest_force_eV_per_angstrom": 0.11, "relaxation_settled": true, "thickest_mixed_layer_angstrom": 3.5, "contact_atoms": 73, "contact_atoms_over_3.6_angstrom_from_the_semiconductors": 34, "structure_from_the_learned_potential": {"lattice_angstrom": [[4.336, 6.132, 0.0], [-8.672, 6.132, 0.0], [5.508, -0.376, 41.634]], "species": ["Ti", "Ti", "Ti", "Ti", "Ti", "Ti", "Ti", "Ti", "Ti", "Ti", "Ti", "Ti", "Ti", "Ti", "Ti", "Ti", "Ga", "Ti", "Ga", "Ti", "Ti", "Ti", "Ti", "Sb", "Ti", "Ga", "Ti", "Ti", "Ti", "Sb", "Sb", "Sb", "Sb", "Ga", "Sb", "Sb", "Ga", "Ga", "Ga", "Sb", "Ga", "Sb", "Ga", "Sb", "Sb", "Sb", "Sb", "Ga", "Ga", "Ga", "Sb", "Sb", "Sb", "Ga", "Ga", "Ga", "Sb", "Sb", "Sb", "Ga", "Ga", "Ga", "Sb", "Sb", "Sb", "Ga", "Ga", "Ga", "Sb", "Sb", "Sb", "Ga", "Ga", "Ga", "Sb", "Sb", "Sb", "Ga", "Ga", "Ga", "Sb", "Ga", "Ga", "Sb", "Sb", "Ga", "Ga", "Sb", "Ga", "Ga", "Sb", "Sb", "Sb", "Ti", "Ti", "Ti", "Sb", "Sb", "Ga", "Sb", "Ti", "Ti", "Ga", "Ti", "Ti", "Ti", "Ti", "Ga", "Ti", "Ti", "Ti", "Ga", "Ti", "Ti", "Ti", "Ti", "Ti", "Ti", "Ti", "Ti", "Ti", "Ti", "Ti", "Ti", "Ti", "Ti", "Ti", "Ti", "Ti", "Ti", "Ti", "Ti", "Ti", "Ti", "Ti", "Ti", "Ti", "Ti", "Ti", "Ti", "Ti", "Ti", "Ti", "Ti", "Ti", "Ti", "Ti", "Ti"], "cartesian_positions_angstrom": [[-1.287, 4.225, -17.488], [-5.76, 7.45, -17.543], [-2.953, 7.949, -17.253], [3.903, 5.898, -17.377], [-0.316, 9.051, -17.245], [1.377, 4.674, -16.95], [-3.576, 5.312, -16.687], [-2.215, 10.968, -16.849], [2.062, 7.802, -16.638], [-0.593, 6.606, -16.31], [-4.769, 9.698, -16.258], [0.487, 1.978, -16.222], [-4.74, 7.269, -15.12], [-0.47, 4.255, -14.822], [2.676, 5.704, -14.738], [-1.997, 8.489, -14.675], [-5.152, 4.693, -14.536], [-3.047, 3.152, -14.341], [-2.454, 5.869, -14.31], [-7.383, 6.023, -14.327], [1.989, 2.776, -14.206], [0.19, 6.805, -13.608], [-0.576, 1.888, -13.597], [-4.188, 9.656, -13.421], [-4.567, 6.489, -12.563], [0.817, 4.389, -12.524], [-0.486, 9.52, -12.229], [3.276, 5.588, -12.084], [-1.835, 4.513, -12.01], [-2.026, 7.319, -11.833], [-7.19, 7.246, -11.789], [1.792, 7.94, -11.673], [-4.319, 5.038, -9.998], [-2.048, 9.257, -9.827], [-4.358, 10.615, -9.799], [0.096, 4.587, -9.819], [-6.533, 8.999, -9.769], [-2.256, 3.322, -9.48], [-4.364, 12.167, -7.639], [-2.118, 7.723, -7.638], [-0.001, 6.137, -7.615], [2.163, 7.662, -7.565], [-4.322, 6.224, -7.549], [-6.56, 7.6, -7.538], [-4.336, 4.599, -5.42], [-4.336, 10.731, -5.42], [0.0, 4.599, -5.42], [-2.168, 9.198, -5.42], [-6.504, 9.198, -5.42], [-2.168, 3.066, -5.42], [-2.168, 7.665, -3.252], [-6.504, 7.665, -3.252], [-2.168, 1.533, -3.252], [-4.336, 6.132, -3.252], [-4.336, 12.264, -3.252], [0.0, 6.132, -3.252], [-4.336, 4.599, -1.084], [-4.336, 10.731, -1.084], [0.0, 4.599, -1.084], [-2.168, 9.198, -1.084], [-6.504, 9.198, -1.084], [-2.168, 3.066, -1.084], [-2.168, 7.665, 1.084], [-6.504, 7.665, 1.084], [-2.168, 1.533, 1.084], [-4.336, 6.132, 1.084], [4.336, 6.132, 1.084], [0.0, 6.132, 1.084], [-4.336, 4.599, 3.252], [-4.336, 10.731, 3.252], [0.0, 4.599, 3.252], [-2.168, 9.198, 3.252], [-6.504, 9.198, 3.252], [-2.168, 3.066, 3.252], [-2.168, 7.665, 5.42], [-6.504, 7.665, 5.42], [-2.168, 1.533, 5.42], [-4.336, 6.132, 5.42], [4.336, 6.132, 5.42], [0.0, 6.132, 5.42], [-4.344, 4.566, 7.55], [2.131, 3.064, 7.551], [-2.164, 3.077, 7.579], [-4.349, 10.669, 7.588], [0.001, 4.621, 7.612], [-2.152, 9.141, 7.664], [-4.434, 6.111, 9.667], [-6.587, 7.701, 9.712], [4.303, 6.035, 9.718], [0.086, 6.085, 9.798], [-2.052, 1.723, 9.88], [-2.227, 7.628, 9.932], [-4.606, 4.333, 11.653], [0.103, 1.59, 11.886], [-2.067, 3.454, 12.071], [0.254, 7.544, 11.964], [0.397, 4.676, 12.336], [-4.432, 10.999, 12.194], [-2.374, 8.501, 12.512], [-5.888, 7.376, 12.743], [-6.198, 4.716, 13.94], [-3.458, 6.093, 13.802], [-1.65, 1.732, 14.003], [1.093, 2.827, 14.297], [-3.89, 3.206, 14.2], [-4.438, 9.265, 14.232], [2.213, 5.235, 14.594], [-0.231, 6.541, 14.497], [-1.455, 4.235, 14.853], [-8.258, 6.339, 14.514], [-2.017, 8.312, 15.027], [-5.731, 7.027, 15.328], [-4.284, 5.021, 16.293], [1.142, 7.607, 16.449], [-6.034, 9.378, 16.724], [-1.727, 6.283, 16.863], [-0.252, 1.996, 16.54], [-3.363, 10.53, 16.418], [0.484, 4.771, 16.827], [-3.848, 7.856, 17.012], [3.046, 5.798, 17.456], [-6.695, 6.688, 17.657], [-2.147, 3.718, 17.559], [-1.21, 8.97, 17.533], [-3.535, 5.888, 18.957], [0.892, 2.902, 19.008], [-6.072, 4.724, 19.464], [0.107, 6.65, 18.926], [-1.672, 1.664, 19.376], [-4.279, 9.8, 18.939], [-5.523, 7.56, 19.999], [-1.229, 4.473, 20.01], [-8.137, 6.374, 20.001], [-2.207, 8.082, 20.03], [-3.87, 3.239, 19.86], [2.172, 5.019, 20.046], [-4.503, 5.474, 21.612], [-0.141, 2.369, 21.657], [-3.499, 10.26, 21.552], [-1.794, 6.119, 22.052], [0.852, 7.24, 21.507], [-6.103, 9.142, 22.107], [-6.918, 6.454, 22.768], [-2.606, 3.449, 22.614], [3.263, 5.958, 22.365], [-3.67, 7.866, 22.689], [-1.08, 9.111, 22.362], [0.588, 4.814, 22.477]]}, "structure_relaxed_in_r2scan": {"lattice_angstrom": [[4.336, 6.132, 0.0], [-8.672, 6.132, 0.0], [5.448, -0.51, 41.551]], "species": ["Ti", "Ti", "Ti", "Ti", "Ti", "Ti", "Ti", "Ti", "Ti", "Ti", "Ti", "Ti", "Ti", "Ti", "Ti", "Ti", "Ga", "Ti", "Ga", "Ti", "Ti", "Ti", "Ti", "Sb", "Ti", "Ga", "Ti", "Ti", "Ti", "Sb", "Sb", "Sb", "Sb", "Ga", "Sb", "Sb", "Ga", "Ga", "Ga", "Sb", "Ga", "Sb", "Ga", "Sb", "Sb", "Sb", "Sb", "Ga", "Ga", "Ga", "Sb", "Sb", "Sb", "Ga", "Ga", "Ga", "Sb", "Sb", "Sb", "Ga", "Ga", "Ga", "Sb", "Sb", "Sb", "Ga", "Ga", "Ga", "Sb", "Sb", "Sb", "Ga", "Ga", "Ga", "Sb", "Sb", "Sb", "Ga", "Ga", "Ga", "Sb", "Ga", "Ga", "Sb", "Sb", "Ga", "Ga", "Sb", "Ga", "Ga", "Sb", "Sb", "Sb", "Ti", "Ti", "Ti", "Sb", "Sb", "Ga", "Sb", "Ti", "Ti", "Ga", "Ti", "Ti", "Ti", "Ti", "Ga", "Ti", "Ti", "Ti", "Ga", "Ti", "Ti", "Ti", "Ti", "Ti", "Ti", "Ti", "Ti", "Ti", "Ti", "Ti", "Ti", "Ti", "Ti", "Ti", "Ti", "Ti", "Ti", "Ti", "Ti", "Ti", "Ti", "Ti", "Ti", "Ti", "Ti", "Ti", "Ti", "Ti", "Ti", "Ti", "Ti", "Ti", "Ti", "Ti", "Ti"], "cartesian_positions_angstrom": [[-1.294, 4.272, -17.425], [-5.795, 7.435, -17.481], [-2.988, 8.088, -17.289], [3.927, 5.947, -17.326], [-0.326, 9.112, -17.185], [1.364, 4.8, -16.89], [-3.577, 5.432, -16.685], [-2.175, 10.979, -16.802], [2.098, 7.854, -16.572], [-0.656, 6.669, -16.362], [-4.874, 9.734, -16.214], [0.534, 2.06, -16.113], [-4.76, 7.348, -15.068], [-0.493, 4.312, -14.79], [2.683, 5.789, -14.696], [-2.008, 8.555, -14.714], [-5.131, 4.766, -14.518], [-3.05, 3.205, -14.284], [-2.491, 5.924, -14.314], [-7.378, 6.09, -14.304], [2.018, 2.773, -14.056], [0.131, 6.886, -13.683], [-0.544, 1.964, -13.515], [-4.141, 9.722, -13.397], [-4.586, 6.452, -12.481], [0.82, 4.51, -12.526], [-0.556, 9.564, -12.202], [3.273, 5.618, -12.054], [-1.843, 4.529, -12.027], [-2.037, 7.306, -11.856], [-7.202, 7.195, -11.707], [1.746, 7.941, -11.676], [-4.324, 5.109, -9.994], [-2.04, 9.293, -9.833], [-4.404, 10.548, -9.768], [0.124, 4.624, -9.866], [-6.584, 8.951, -9.702], [-2.264, 3.363, -9.512], [-4.393, 12.146, -7.645], [-2.119, 7.737, -7.646], [0.004, 6.145, -7.623], [2.166, 7.693, -7.583], [-4.32, 6.223, -7.537], [-6.578, 7.559, -7.487], [-4.336, 4.599, -5.42], [-4.336, 10.731, -5.42], [0.0, 4.599, -5.42], [-2.168, 9.198, -5.42], [-6.504, 9.198, -5.42], [-2.168, 3.066, -5.42], [-2.168, 7.665, -3.252], [-6.504, 7.665, -3.252], [-2.168, 1.533, -3.252], [-4.336, 6.132, -3.252], [-4.336, 12.264, -3.252], [0.0, 6.132, -3.252], [-4.336, 4.599, -1.084], [-4.336, 10.731, -1.084], [0.0, 4.599, -1.084], [-2.168, 9.198, -1.084], [-6.504, 9.198, -1.084], [-2.168, 3.066, -1.084], [-2.168, 7.665, 1.084], [-6.504, 7.665, 1.084], [-2.168, 1.533, 1.084], [-4.336, 6.132, 1.084], [4.336, 6.132, 1.084], [0.0, 6.132, 1.084], [-4.336, 4.599, 3.252], [-4.336, 10.731, 3.252], [0.0, 4.599, 3.252], [-2.168, 9.198, 3.252], [-6.504, 9.198, 3.252], [-2.168, 3.066, 3.252], [-2.168, 7.665, 5.42], [-6.504, 7.665, 5.42], [-2.168, 1.533, 5.42], [-4.336, 6.132, 5.42], [4.336, 6.132, 5.42], [0.0, 6.132, 5.42], [-4.337, 4.571, 7.539], [2.129, 3.051, 7.562], [-2.157, 3.076, 7.59], [-4.351, 10.658, 7.557], [0.01, 4.636, 7.622], [-2.147, 9.142, 7.655], [-4.402, 6.119, 9.659], [-6.572, 7.688, 9.728], [4.293, 6.02, 9.689], [0.076, 6.152, 9.79], [-2.041, 1.753, 9.899], [-2.217, 7.663, 9.905], [-4.563, 4.349, 11.665], [0.136, 1.528, 11.849], [-2.041, 3.414, 12.098], [0.227, 7.594, 11.98], [0.352, 4.694, 12.315], [-4.488, 10.955, 12.179], [-2.436, 8.468, 12.484], [-5.923, 7.349, 12.773], [-6.212, 4.689, 13.907], [-3.5, 6.064, 13.889], [-1.626, 1.746, 14.038], [1.018, 2.785, 14.234], [-3.903, 3.199, 14.237], [-4.464, 9.211, 14.25], [2.149, 5.198, 14.545], [-0.271, 6.54, 14.453], [-1.464, 4.247, 14.894], [-8.328, 6.282, 14.499], [-2.034, 8.306, 14.995], [-5.851, 6.985, 15.396], [-4.307, 5.025, 16.329], [1.128, 7.564, 16.433], [-6.099, 9.319, 16.757], [-1.771, 6.28, 16.88], [-0.142, 2.028, 16.566], [-3.319, 10.558, 16.358], [0.471, 4.781, 16.872], [-3.869, 7.876, 17.03], [3.021, 5.766, 17.352], [-6.77, 6.648, 17.765], [-2.178, 3.667, 17.531], [-1.208, 8.96, 17.476], [-3.497, 5.803, 18.97], [0.96, 2.896, 19.012], [-6.056, 4.704, 19.453], [0.084, 6.666, 18.939], [-1.609, 1.604, 19.336], [-4.267, 9.972, 18.947], [-5.384, 7.615, 19.917], [-1.205, 4.421, 19.96], [-7.99, 6.424, 20.11], [-2.269, 8.091, 19.942], [-3.885, 3.177, 19.797], [2.12, 5.008, 20.02], [-4.545, 5.447, 21.587], [-0.147, 2.318, 21.658], [-3.452, 10.174, 21.555], [-1.817, 6.168, 21.964], [0.948, 7.222, 21.509], [-6.103, 9.097, 22.07], [-6.882, 6.395, 22.74], [-2.567, 3.501, 22.489], [3.314, 5.879, 22.31], [-3.688, 7.814, 22.767], [-1.023, 9.034, 22.399], [0.562, 4.765, 22.414]]}}, {"contact_face": "(0001)", "contact_strains_percent": [-1.5, -3.5], "area_angstrom2": 106.4, "formula": "Ga48Sb50Ti91", "electron_barrier_eV": 0.42, "hole_barrier_eV": 0.11, "interface_energy_J_per_m2": 0.0, "rough_electron_barriers_at_the_semiconductors_upper_and_lower_faces_from_the_field_in_its_middle_eV": [0.68, 0.17], "depth_of_the_deepest_atom_whose_bonding_differs_from_the_bulks_angstrom": 4.1, "k_mesh": [4, 2, 1], "largest_force_eV_per_angstrom": 0.059, "relaxation_settled": true, "thickest_mixed_layer_angstrom": 2.6, "contact_atoms": 91, "contact_atoms_over_3.6_angstrom_from_the_semiconductors": 43, "structure_from_the_learned_potential": {"lattice_angstrom": [[-8.672, 0.0, 0.0], [-4.336, -12.264, 0.0], [-4.086, -0.371, 40.346]], "species": ["Ti", "Ti", "Ti", "Ti", "Ti", "Ti", "Ti", "Ti", "Ti", "Ti", "Ti", "Ti", "Ti", "Ti", "Ti", "Ga", "Ga", "Ga", "Ti", "Ti", "Ti", "Ti", "Ti", "Ti", "Ti", "Ti", "Ti", "Ti", "Ti", "Ti", "Sb", "Ga", "Ti", "Sb", "Ti", "Sb", "Sb", "Ti", "Ti", "Sb", "Sb", "Ga", "Sb", "Ga", "Ga", "Sb", "Sb", "Ga", "Ga", "Sb", "Ga", "Sb", "Sb", "Ga", "Ga", "Sb", "Sb", "Sb", "Sb", "Sb", "Ga", "Ga", "Ga", "Ga", "Sb", "Sb", "Sb", "Sb", "Ga", "Ga", "Ga", "Ga", "Sb", "Sb", "Sb", "Sb", "Ga", "Ga", "Ga", "Ga", "Sb", "Sb", "Sb", "Sb", "Ga", "Ga", "Ga", "Ga", "Sb", "Sb", "Sb", "Sb", "Ga", "Ga", "Ga", "Ga", "Sb", "Sb", "Sb", "Sb", "Ga", "Ga", "Ga", "Ga", "Ga", "Ga", "Sb", "Sb", "Ga", "Sb", "Ga", "Sb", "Ga", "Ga", "Ga", "Sb", "Sb", "Sb", "Sb", "Sb", "Sb", "Sb", "Sb", "Ti", "Ti", "Ga", "Sb", "Ti", "Ga", "Ti", "Ti", "Ti", "Ti", "Ti", "Ti", "Ti", "Ti", "Ti", "Ti", "Ti", "Ga", "Ga", "Ga", "Ti", "Ti", "Ti", "Ti", "Ti", "Ti", "Ti", "Ti", "Ti", "Ti", "Ti", "Ti", "Ti", "Ti", "Ti", "Ti", "Ti", "Ti", "Ti", "Ti", "Ti", "Ti", "Ti", "Ti", "Ti", "Ti", "Ti", "Ti", "Ti", "Ti", "Ti", "Ti", "Ti", "Ti", "Ti", "Ti", "Ti", "Ti", "Ti", "Ti", "Ti", "Ti", "Ti", "Ti", "Ti", "Ti"], "cartesian_positions_angstrom": [[-4.188, -8.871, -16.762], [-5.571, -11.306, -16.649], [-5.645, -6.278, -16.668], [-8.501, -6.37, -16.613], [-9.86, -3.96, -16.597], [-2.632, -1.508, -16.581], [-8.388, -11.257, -16.583], [-9.945, -8.777, -16.559], [-11.296, -11.19, -16.555], [-5.482, -1.391, -16.52], [-8.415, -1.467, -16.51], [-4.094, -3.955, -16.438], [-2.856, -6.393, -16.418], [-7.017, -8.749, -16.493], [-7.038, -3.877, -16.453], [-5.2, -7.775, -14.53], [-8.673, -8.001, -14.349], [-1.176, -0.661, -14.355], [-4.237, -10.432, -14.386], [-2.498, -3.184, -14.332], [-9.999, -5.668, -14.34], [-6.989, -0.522, -14.289], [-5.555, -2.99, -14.228], [-7.007, -5.654, -14.272], [-9.562, -10.534, -14.23], [-11.322, -8.172, -14.122], [-3.936, -0.692, -14.12], [-6.797, -10.165, -14.056], [-8.375, -3.132, -13.986], [-3.964, -5.698, -13.141], [-7.101, -7.598, -12.262], [-3.91, -2.808, -12.187], [-4.683, -8.796, -12.08], [-11.234, -10.51, -12.054], [-5.139, -11.741, -12.024], [-10.152, -4.42, -11.925], [-6.393, -4.184, -11.909], [-5.947, -0.992, -11.874], [-10.21, -7.347, -11.852], [-7.943, -11.44, -11.819], [-3.997, -6.908, -10.23], [-6.3, -9.799, -10.108], [-8.666, -1.273, -9.907], [-11.037, -9.032, -9.728], [-2.047, -2.984, -9.711], [-8.529, -7.985, -9.646], [-4.426, -1.656, -9.592], [-6.671, -3.046, -9.527], [-4.29, -6.094, -7.65], [-10.901, -10.68, -7.633], [-8.696, -6.23, -7.619], [-2.105, -4.584, -7.592], [-6.468, -10.738, -7.585], [-0.014, -0.015, -7.573], [-8.664, -12.182, -7.542], [-6.562, -4.691, -7.522], [-8.672, -7.665, -5.42], [-4.336, -7.665, -5.42], [-4.336, -1.533, -5.42], [-8.672, -1.533, -5.42], [-6.504, -3.066, -5.42], [-2.168, -3.066, -5.42], [-6.504, -9.198, -5.42], [-10.84, -9.198, -5.42], [-6.504, -4.599, -3.252], [-2.168, -4.599, -3.252], [-6.504, -10.731, -3.252], [-10.84, -10.731, -3.252], [-4.336, 0.0, -3.252], [0.0, 0.0, -3.252], [-4.336, -6.132, -3.252], [-8.672, -6.132, -3.252], [-4.336, -1.533, -1.084], [-8.672, -1.533, -1.084], [-4.336, -7.665, -1.084], [-8.672, -7.665, -1.084], [-6.504, -9.198, -1.084], [-10.84, -9.198, -1.084], [-2.168, -3.066, -1.084], [-6.504, -3.066, -1.084], [-6.504, -10.731, 1.084], [-10.84, -10.731, 1.084], [-2.168, -4.599, 1.084], [-6.504, -4.599, 1.084], [-4.336, -6.132, 1.084], [-8.672, -6.132, 1.084], [0.0, 0.0, 1.084], [-4.336, 0.0, 1.084], [-4.336, -7.665, 3.252], [-8.672, -7.665, 3.252], [-8.672, -1.533, 3.252], [-4.336, -1.533, 3.252], [-2.168, -3.066, 3.252], [-6.504, -3.066, 3.252], [-10.84, -9.198, 3.252], [-6.504, -9.198, 3.252], [-2.168, -4.599, 5.42], [-6.504, -4.599, 5.42], [-10.84, -10.731, 5.42], [-6.504, -10.731, 5.42], [0.0, 0.0, 5.42], [-4.336, 0.0, 5.42], [-8.672, -6.132, 5.42], [-4.336, -6.132, 5.42], [-6.642, -8.923, 7.408], [-10.838, -8.874, 7.464], [-4.3, -1.637, 7.47], [-8.486, -1.75, 7.53], [-2.096, -3.061, 7.572], [-4.456, -7.405, 7.738], [-6.283, -3.4, 7.744], [-8.717, -7.349, 7.79], [-5.197, -5.057, 9.388], [-8.604, 0.014, 9.436], [-8.77, -12.219, 9.436], [-6.504, -10.761, 9.448], [-10.864, -10.64, 9.524], [-2.41, -4.324, 9.934], [-6.938, -8.747, 11.712], [-4.868, -1.104, 11.836], [-6.895, -4.647, 11.782], [-4.256, -7.696, 11.969], [-8.739, -1.069, 11.851], [-6.827, -11.79, 12.011], [-4.215, -4.758, 12.06], [-2.424, -2.582, 12.165], [-9.752, -7.693, 12.089], [-9.573, -4.901, 12.179], [-10.434, -10.582, 12.126], [-6.766, -2.053, 13.727], [-6.749, -6.56, 14.035], [-5.414, -9.206, 14.185], [-8.29, -9.281, 14.149], [-12.547, -11.687, 14.17], [-9.682, -11.791, 14.291], [-3.785, -6.591, 14.421], [-3.895, -1.887, 14.352], [-11.176, -9.134, 14.226], [-2.426, -4.238, 14.396], [-0.958, -1.877, 14.36], [-8.321, -4.274, 14.481], [-5.192, -4.282, 14.494], [-6.777, -11.695, 14.529], [-9.595, -6.613, 14.583], [-6.857, -8.297, 16.408], [-6.761, -3.478, 16.556], [-3.926, -8.4, 16.572], [-8.11, -1.022, 16.497], [-5.317, -10.866, 16.603], [-5.341, -1.067, 16.623], [-11.127, -10.831, 16.552], [-5.348, -5.954, 16.669], [-8.198, -10.855, 16.632], [-9.685, -8.445, 16.598], [-2.418, -1.066, 16.68], [-9.651, -3.516, 16.75], [-8.166, -5.914, 16.736], [-3.854, -3.509, 16.763], [-2.457, -5.939, 16.805], [-3.893, -6.737, 19.069], [-6.77, -6.751, 19.031], [-5.357, -9.173, 18.966], [-9.651, -6.73, 19.069], [-8.213, -9.172, 18.96], [-6.751, -11.64, 18.998], [-11.125, -9.17, 18.982], [-9.67, -11.619, 18.978], [-3.864, -1.796, 19.059], [-12.547, -11.62, 18.972], [-6.758, -1.833, 18.973], [-5.33, -4.281, 19.004], [-0.95, -1.809, 19.054], [-8.19, -4.274, 19.043], [-2.411, -4.235, 19.109], [-3.858, -8.418, 21.412], [-6.754, -8.394, 21.383], [-5.298, -10.836, 21.387], [-9.683, -8.388, 21.384], [-8.184, -10.885, 21.323], [-2.396, -1.052, 21.417], [-11.055, -10.816, 21.405], [-5.3, -1.057, 21.413], [-3.88, -3.485, 21.436], [-8.164, -1.013, 21.389], [-6.78, -3.486, 21.392], [-5.369, -5.971, 21.4], [-9.63, -3.497, 21.484], [-8.211, -5.934, 21.455], [-2.478, -5.908, 21.406]]}, "structure_relaxed_in_r2scan": {"lattice_angstrom": [[-8.672, 0.0, 0.0], [-4.336, -12.264, 0.0], [-4.113, -0.358, 40.298]], "species": ["Ti", "Ti", "Ti", "Ti", "Ti", "Ti", "Ti", "Ti", "Ti", "Ti", "Ti", "Ti", "Ti", "Ti", "Ti", "Ga", "Ga", "Ga", "Ti", "Ti", "Ti", "Ti", "Ti", "Ti", "Ti", "Ti", "Ti", "Ti", "Ti", "Ti", "Sb", "Ga", "Ti", "Sb", "Ti", "Sb", "Sb", "Ti", "Ti", "Sb", "Sb", "Ga", "Sb", "Ga", "Ga", "Sb", "Sb", "Ga", "Ga", "Sb", "Ga", "Sb", "Sb", "Ga", "Ga", "Sb", "Sb", "Sb", "Sb", "Sb", "Ga", "Ga", "Ga", "Ga", "Sb", "Sb", "Sb", "Sb", "Ga", "Ga", "Ga", "Ga", "Sb", "Sb", "Sb", "Sb", "Ga", "Ga", "Ga", "Ga", "Sb", "Sb", "Sb", "Sb", "Ga", "Ga", "Ga", "Ga", "Sb", "Sb", "Sb", "Sb", "Ga", "Ga", "Ga", "Ga", "Sb", "Sb", "Sb", "Sb", "Ga", "Ga", "Ga", "Ga", "Ga", "Ga", "Sb", "Sb", "Ga", "Sb", "Ga", "Sb", "Ga", "Ga", "Ga", "Sb", "Sb", "Sb", "Sb", "Sb", "Sb", "Sb", "Sb", "Ti", "Ti", "Ga", "Sb", "Ti", "Ga", "Ti", "Ti", "Ti", "Ti", "Ti", "Ti", "Ti", "Ti", "Ti", "Ti", "Ti", "Ga", "Ga", "Ga", "Ti", "Ti", "Ti", "Ti", "Ti", "Ti", "Ti", "Ti", "Ti", "Ti", "Ti", "Ti", "Ti", "Ti", "Ti", "Ti", "Ti", "Ti", "Ti", "Ti", "Ti", "Ti", "Ti", "Ti", "Ti", "Ti", "Ti", "Ti", "Ti", "Ti", "Ti", "Ti", "Ti", "Ti", "Ti", "Ti", "Ti", "Ti", "Ti", "Ti", "Ti", "Ti", "Ti", "Ti", "Ti", "Ti"], "cartesian_positions_angstrom": [[-4.153, -8.896, -16.745], [-5.545, -11.324, -16.615], [-5.596, -6.267, -16.622], [-8.434, -6.346, -16.665], [-9.834, -3.939, -16.594], [-2.663, -1.502, -16.591], [-8.42, -11.292, -16.582], [-9.92, -8.805, -16.603], [-11.289, -11.195, -16.565], [-5.458, -1.414, -16.558], [-8.423, -1.491, -16.462], [-4.055, -3.989, -16.36], [-2.779, -6.415, -16.482], [-6.986, -8.769, -16.511], [-7.012, -3.88, -16.454], [-5.225, -7.842, -14.504], [-8.664, -8.0, -14.409], [-1.179, -0.68, -14.327], [-4.215, -10.497, -14.352], [-2.454, -3.153, -14.294], [-9.971, -5.681, -14.376], [-6.951, -0.549, -14.334], [-5.575, -2.95, -14.232], [-6.984, -5.718, -14.236], [-9.566, -10.516, -14.156], [-11.3, -8.163, -14.167], [-3.938, -0.674, -14.125], [-6.813, -10.207, -14.019], [-8.368, -3.159, -14.028], [-3.928, -5.713, -13.192], [-7.171, -7.727, -12.244], [-3.911, -2.772, -12.187], [-4.675, -8.772, -12.068], [-11.29, -10.564, -12.0], [-5.194, -11.765, -12.004], [-10.136, -4.472, -11.926], [-6.368, -4.222, -11.929], [-5.938, -0.988, -11.875], [-10.135, -7.383, -11.934], [-7.999, -11.467, -11.785], [-4.004, -6.82, -10.281], [-6.255, -9.812, -10.121], [-8.681, -1.26, -9.904], [-11.096, -8.973, -9.73], [-1.997, -3.05, -9.692], [-8.566, -8.031, -9.61], [-4.396, -1.721, -9.568], [-6.682, -3.047, -9.555], [-4.3, -6.098, -7.664], [-10.919, -10.661, -7.642], [-8.696, -6.242, -7.621], [-2.11, -4.61, -7.562], [-6.463, -10.729, -7.593], [-0.012, -0.016, -7.558], [-8.672, -12.171, -7.564], [-6.572, -4.683, -7.53], [-8.672, -7.665, -5.42], [-4.336, -7.665, -5.42], [-4.336, -1.533, -5.42], [-8.672, -1.533, -5.42], [-6.504, -3.066, -5.42], [-2.168, -3.066, -5.42], [-6.504, -9.198, -5.42], [-10.84, -9.198, -5.42], [-6.504, -4.599, -3.252], [-2.168, -4.599, -3.252], [-6.504, -10.731, -3.252], [-10.84, -10.731, -3.252], [-4.336, 0.0, -3.252], [0.0, 0.0, -3.252], [-4.336, -6.132, -3.252], [-8.672, -6.132, -3.252], [-4.336, -1.533, -1.084], [-8.672, -1.533, -1.084], [-4.336, -7.665, -1.084], [-8.672, -7.665, -1.084], [-6.504, -9.198, -1.084], [-10.84, -9.198, -1.084], [-2.168, -3.066, -1.084], [-6.504, -3.066, -1.084], [-6.504, -10.731, 1.084], [-10.84, -10.731, 1.084], [-2.168, -4.599, 1.084], [-6.504, -4.599, 1.084], [-4.336, -6.132, 1.084], [-8.672, -6.132, 1.084], [0.0, 0.0, 1.084], [-4.336, 0.0, 1.084], [-4.336, -7.665, 3.252], [-8.672, -7.665, 3.252], [-8.672, -1.533, 3.252], [-4.336, -1.533, 3.252], [-2.168, -3.066, 3.252], [-6.504, -3.066, 3.252], [-10.84, -9.198, 3.252], [-6.504, -9.198, 3.252], [-2.168, -4.599, 5.42], [-6.504, -4.599, 5.42], [-10.84, -10.731, 5.42], [-6.504, -10.731, 5.42], [0.0, 0.0, 5.42], [-4.336, 0.0, 5.42], [-8.672, -6.132, 5.42], [-4.336, -6.132, 5.42], [-6.643, -8.919, 7.41], [-10.824, -8.872, 7.466], [-4.325, -1.66, 7.463], [-8.466, -1.752, 7.534], [-2.094, -3.046, 7.573], [-4.442, -7.406, 7.747], [-6.29, -3.475, 7.815], [-8.708, -7.327, 7.799], [-5.113, -5.126, 9.448], [-8.595, 0.026, 9.446], [-8.786, -12.242, 9.431], [-6.519, -10.773, 9.442], [-10.85, -10.625, 9.541], [-2.337, -4.333, 9.932], [-6.954, -8.814, 11.68], [-4.873, -1.188, 11.824], [-6.953, -4.625, 11.892], [-4.288, -7.689, 11.932], [-8.773, -1.022, 11.876], [-6.923, -11.795, 12.064], [-4.242, -4.685, 12.018], [-2.422, -2.563, 12.166], [-9.793, -7.67, 12.123], [-9.63, -4.918, 12.203], [-10.436, -10.584, 12.139], [-6.776, -2.038, 13.811], [-6.781, -6.588, 14.066], [-5.378, -9.215, 14.2], [-8.271, -9.353, 14.116], [-12.551, -11.665, 14.216], [-9.628, -11.778, 14.303], [-3.765, -6.59, 14.375], [-3.905, -1.88, 14.377], [-11.173, -9.15, 14.248], [-2.455, -4.228, 14.414], [-0.976, -1.852, 14.382], [-8.322, -4.274, 14.468], [-5.23, -4.276, 14.467], [-6.757, -11.69, 14.542], [-9.625, -6.621, 14.629], [-6.854, -8.316, 16.424], [-6.781, -3.466, 16.58], [-3.87, -8.387, 16.547], [-8.109, -0.993, 16.528], [-5.291, -10.871, 16.621], [-5.37, -1.046, 16.618], [-11.109, -10.82, 16.575], [-5.311, -6.0, 16.629], [-8.194, -10.864, 16.653], [-9.652, -8.475, 16.577], [-2.431, -1.07, 16.689], [-9.637, -3.523, 16.729], [-8.146, -5.91, 16.729], [-3.876, -3.492, 16.74], [-2.472, -5.939, 16.802], [-3.885, -6.736, 19.049], [-6.755, -6.747, 19.007], [-5.348, -9.17, 18.933], [-9.639, -6.74, 19.061], [-8.208, -9.171, 18.933], [-6.74, -11.654, 18.99], [-11.101, -9.179, 18.984], [-9.681, -11.638, 18.971], [-3.882, -1.798, 19.051], [-12.524, -11.613, 18.975], [-6.754, -1.841, 18.964], [-5.336, -4.3, 18.948], [-0.949, -1.819, 19.013], [-8.205, -4.283, 19.068], [-2.408, -4.238, 19.078], [-3.869, -8.427, 21.372], [-6.76, -8.39, 21.343], [-5.322, -10.835, 21.373], [-9.7, -8.365, 21.395], [-8.198, -10.889, 21.309], [-2.411, -1.047, 21.387], [-11.064, -10.818, 21.44], [-5.314, -1.054, 21.402], [-3.874, -3.485, 21.408], [-8.184, -1.013, 21.342], [-6.779, -3.494, 21.366], [-5.36, -5.957, 21.347], [-9.621, -3.498, 21.452], [-8.207, -5.935, 21.437], [-2.443, -5.907, 21.371]]}}], "notes_on_the_results": {"notes": ["at electron barriers under 0.20 eV the Fermi level is inside r²SCAN's own conduction band, whose electrons may hold the barrier up", "at hole barriers under −0.07 eV the Fermi level is inside r²SCAN's own valence band, whose holes may hold the barrier up", "in all of its cells the two crystals have mixed, so the interface isn't abrupt: the barrier there is that of the mixed layer found, and not of the contact's own crystal and face, and the interface energy includes the heat of that reaction, as far as this thin cell and short search let it go", "the calculated gap is 0.2 to 0.4 eV narrower than the measured one"]}, "run_times": ["structure search with the learned potential PET-MAD, 5 runs (97 to 189 atoms): 482 to 1,103 s each on 16 vCPUs (AMD EPYC, Intel Xeon).", "r²SCAN relaxation in our DFT code, 3 runs (97 to 148 atoms): 220 to 436 s each on 16 vCPUs (AMD EPYC, Intel Xeon).", "r²SCAN single point in our DFT code (141 atoms): 1,126 s on 60 vCPUs (Intel Xeon).", "r²SCAN single point in our DFT code (97 atoms): 156 s on 16 vCPUs (AMD EPYC).", "r²SCAN single point in our DFT code, 2 runs (148 to 189 atoms): 172 to 186 s each on 60 vCPUs (AMD EPYC, Intel Xeon).", "r²SCAN relaxation in our DFT code (189 atoms): 242 s on 60 vCPUs (Intel Xeon)."]}